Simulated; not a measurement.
{"series": "Pt(MeCp)(CH3)3* + H* → Pt(MeCp)(CH3)2* + CH4* (MeCp is methylcyclopentadienyl, C6H7), on the clean faces of conductors", "what_changes": "the face", "about": "These values are gathered from the members' own records, and the series may have further members that aren't given here. A pair of members is compared in the methods that have both. The methods disagree on it if two put it in opposite orders, each by more than any stated margin, and it's otherwise too close to tell if one is within that margin. Signs are counted likewise. A percentage is null where the mean size is within the margin. Agreement between methods doesn't show that they're right.", "quantities": [{"quantity": "the reaction's energy, in eV", "methods_and_checks": ["Plane-wave PAW DFT. rev-vdW-DF2 made the structures and vibrations, from starts that learned potentials proposed, and r²SCAN+rVV10, optB88-vdW and RPBE are single points on those structures. optB88-vdW is close kin to rev-vdW-DF2, so their agreement shows little, and RPBE has no dispersion, so it binds large fragments too weakly. A star marks what is adsorbed. Each fragment is alone in its cell on a clean face, where a film that grows is crowded and rough. Energies are electronic, with no zero-point energy unless they say so. Against 9 binding energies of H, O and small molecules on Ru, Rh and Ir, derived from measurements, the mean absolute error was 0.33 eV (29% of the mean size) in rev-vdW-DF2, 0.49 (43%) in r²SCAN+rVV10, 0.33 (29%) in optB88-vdW and 0.29 (25%) in RPBE. In rev-vdW-DF2, all of them were too strong. RPBE's error is mostly that of NH₃ and two alkanes, which it binds too weakly or not at all. In rev-vdW-DF2, 7 differences between them of over 0.2 eV (0.61 on average) were 25% off, and 100% had the right sign. So rev-vdW-DF2 missed our pass mark (0.2 eV and 25%, with differences under 50% off and 85% right in sign). Trends between faces are barely tested. No measured case had a halogen, a precursor or a large ligand, or was on Mo or a compound. In all 26 whole reactions that were checked against tabulated enthalpies (of metal halides, carbonyls and RuO₄), all four methods put the way from the gaseous precursor to the film too far uphill, by a mean 1.6 to 1.9 eV a molecule (47% to 57% of the mean size). Their spread doesn't show this error, and how it's shared among the steps is unknown."], "members": [{"member": "Pt(111)", "note": "Pt(MeCp)(CH3)3* is taken as it lands from the gas, with no full bond from its Pt to the slab. A form with one may be much lower, and may be the one in which it lands on another face. Pt(MeCp)(CH3)2* has a ring that lies on the slab, and holds its Pt by only one carbon, so it's well on the way to splitting.", "rev-vdW-DF2": -1.97, "r²SCAN+rVV10": -2.12, "optB88-vdW": -2.01, "RPBE": -1.51}, {"member": "PtSi(011)", "note": "Pt(MeCp)(CH3)3* is taken as it lands from the gas, with no full bond from its Pt to the slab. A form with one may be much lower, and may be the one in which it lands on another face.", "rev-vdW-DF2": -1.8, "r²SCAN+rVV10": -1.85, "optB88-vdW": -1.79, "RPBE": -1.21}], "agreement": {"margin": 0.05, "all methods but RPBE": {"on_each_member's_sign": {"agree": 2, "disagree": 0}, "on_each_pair's_order": {"agree": 1, "disagree": 0}}, "all methods": {"on_each_member's_sign": {"agree": 2, "disagree": 0}, "on_each_pair's_order": {"agree": 1, "disagree": 0}}, "r²SCAN+rVV10 against rev-vdW-DF2": {"on_each_member's_sign": {"agree": 2, "disagree": 0}, "on_each_pair's_order": {"agree": 1, "disagree": 0}, "mean_difference": -0.1, "mean_absolute_difference_as_percent_of_the_mean_size": 5.3, "mean_absolute_difference_in_changes_between_members_as_percent_of_their_mean_size": 58.8}, "optB88-vdW against rev-vdW-DF2": {"on_each_member's_sign": {"agree": 2, "disagree": 0}, "on_each_pair's_order": {"agree": 1, "disagree": 0}, "mean_difference": -0.015, "mean_absolute_difference_as_percent_of_the_mean_size": 1.3, "mean_absolute_difference_in_changes_between_members_as_percent_of_their_mean_size": 29.4}, "RPBE against rev-vdW-DF2": {"on_each_member's_sign": {"agree": 2, "disagree": 0}, "on_each_pair's_order": {"agree": 1, "disagree": 0}, "mean_difference": 0.525, "mean_absolute_difference_as_percent_of_the_mean_size": 27.9, "mean_absolute_difference_in_changes_between_members_as_percent_of_their_mean_size": 76.5}}}, {"quantity": "the barrier, as the rise from the reactants to the highest of them, the top and the products, in eV", "methods_and_checks": ["Plane-wave PAW DFT. rev-vdW-DF2 made the structures and vibrations, from starts that learned potentials proposed, and r²SCAN+rVV10, optB88-vdW and RPBE are single points on those structures. optB88-vdW is close kin to rev-vdW-DF2, so their agreement shows little, and RPBE has no dispersion, so it binds large fragments too weakly. A star marks what is adsorbed. Each fragment is alone in its cell on a clean face, where a film that grows is crowded and rough. Energies are electronic, with no zero-point energy unless they say so. Against 15 barriers of small molecules on Ru, Rh, Ir and NiAl, derived from measurements (three are those of functionals that match molecular beams, one of them RPBE), the mean absolute error was 0.41 eV (46% of the mean size) in rev-vdW-DF2, 0.50 (55%) in r²SCAN+rVV10, 0.35 (39%) in optB88-vdW and 0.16 (18%) in RPBE. On average rev-vdW-DF2 put the 7 from the gas 0.56 eV (77%) too low, the 5 splittings on the surface 0.29 eV (31%) too low and the 3 recombinations 0.28 eV (22%) too high. In rev-vdW-DF2, 29 differences between them of over 0.2 eV (0.87 on average) were 58% off, and 86% had the right sign. So rev-vdW-DF2 missed our pass mark (0.2 eV and 25%, with differences under 50% off and 85% right in sign). RPBE met it. Trends between faces are barely tested. No measured case had a halogen, a precursor or a large ligand, or was on Mo or a silicide. In all 26 whole reactions that were checked against tabulated enthalpies (of metal halides, carbonyls and RuO₄), all four methods put the way from the gaseous precursor to the film too far uphill, by a mean 1.6 to 1.9 eV a molecule (47% to 57% of the mean size). Their spread doesn't show this error, and how it's shared among the steps is unknown."], "members": [{"member": "Pt(111)", "note": "Pt(MeCp)(CH3)3* is taken as it lands from the gas, with no full bond from its Pt to the slab. A form with one may be much lower, and may be the one in which it lands on another face. Pt(MeCp)(CH3)2* has a ring that lies on the slab, and holds its Pt by only one carbon, so it's well on the way to splitting.", "rev-vdW-DF2": 1.22, "r²SCAN+rVV10": 1.31, "optB88-vdW": 1.13, "RPBE": 1.39}, {"member": "PtSi(011)", "note": "Pt(MeCp)(CH3)3* is taken as it lands from the gas, with no full bond from its Pt to the slab. A form with one may be much lower, and may be the one in which it lands on another face.", "rev-vdW-DF2": 1.07, "r²SCAN+rVV10": 1.17, "optB88-vdW": 1.01, "RPBE": 1.12}], "agreement": {"margin": 0.05, "all methods but RPBE": {"on_each_member's_sign": {"agree": 2, "disagree": 0}, "on_each_pair's_order": {"agree": 1, "disagree": 0}}, "all methods": {"on_each_member's_sign": {"agree": 2, "disagree": 0}, "on_each_pair's_order": {"agree": 1, "disagree": 0}}, "r²SCAN+rVV10 against rev-vdW-DF2": {"on_each_member's_sign": {"agree": 2, "disagree": 0}, "on_each_pair's_order": {"agree": 1, "disagree": 0}, "mean_difference": 0.095, "mean_absolute_difference_as_percent_of_the_mean_size": 8.3, "mean_absolute_difference_in_changes_between_members_as_percent_of_their_mean_size": 6.7}, "optB88-vdW against rev-vdW-DF2": {"on_each_member's_sign": {"agree": 2, "disagree": 0}, "on_each_pair's_order": {"agree": 1, "disagree": 0}, "mean_difference": -0.075, "mean_absolute_difference_as_percent_of_the_mean_size": 6.6, "mean_absolute_difference_in_changes_between_members_as_percent_of_their_mean_size": 20.0}, "RPBE against rev-vdW-DF2": {"on_each_member's_sign": {"agree": 2, "disagree": 0}, "on_each_pair's_order": {"agree": 1, "disagree": 0}, "mean_difference": 0.11, "mean_absolute_difference_as_percent_of_the_mean_size": 9.6, "mean_absolute_difference_in_changes_between_members_as_percent_of_their_mean_size": 80.0}}}]}